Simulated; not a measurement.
{"property": "binding of a point defect to a dislocation", "host": "CdTe", "host_structure": "zinc-blende", "dislocation": "perfect screw dislocation", "burgers_vector": "1/2⟨110⟩, 4.64 Å long", "line": "⟨110⟩", "form": "shuffle set, in the middle of a six-membered ring (rings as seen along the line)", "defect": "Cd vacancy", "series": ["Substitutes for Cd, and its vacancy, at the perfect screw dislocation (shuffle set) in CdTe, by defect", "Cd vacancy at the dislocations of CdTe, by dislocation"], "definition": "The defect's energy in the perfect crystal less that at its best place found at the core, each over the same cell without it, so that a positive value means attraction. The defect is defined by the atoms added and removed, and may take any shape. The main value has the Fermi level at the middle of each method's own gap, and on each side the charge that HSE06 makes stable there, among those found. The cores' own bands keep their filling.", "cell": "A periodic cell of 576 atoms, 18.5 Å long along the line, has two straight dislocations of opposite sign. Each lies 23 Å from the nearest other, and the cell was strained to cancel its mean stress, except along the line. They were begun undissociated, and the cell is too small for widely split partials. One dislocation takes the defect.", "method": "Plane-wave PAW DFT in our DFT code, at 0 K, with no vibrations or spin–orbit coupling. Every run has a cutoff of 330 eV (the middle of its fade, and below the program's default for many elements), with our DFT code's larger frozen core for Cd and Te, and Gaussian smearing of 0.01 eV. r²SCAN relaxed the structures, at its own lattice. The values in HSE06 and a dielectric-dependent r²SCAN hybrid (13.3% exact exchange, which is 1/ε∞ in r²SCAN) are single points on those. Each supercell's energy follows our DFT code's search for lower electronic states, magnetic ones included. The reference is a perfect supercell of 576 atoms with the same length along the line. Forces are under 0.02 eV/Å, at the k-point (¼, ¼, ¼). Charged cells have Kumagai and Oba's correction, with r²SCAN's static permittivity (a mean of 10.7), and the two cells are aligned by the potential at the atoms farthest from the cores. A charge counts only where our own test finds its carriers bound to the defect, and not spread through the cell or along a core. A carrier that only a hybrid's own relaxation would trap is missed.", "search": "At the core the learned potential PET-MAD made 57 relaxations, from unlike sites and from random leaps. At each charge of the main search another learned potential relaxed 37 starts. In 92 more in all, a neighbour had filled the vacancy. DFT relaxed 36 structures: the lowest of those and some sites picked for their strain or bonding, and at other charges its own lowest and some with a bond opened. The perfect crystal was searched likewise, with 13 in DFT.", "known_errors": "This kind of calculation missed its small check against measurements. In Si, r²SCAN binds neutral O 44% and neutral B 90% more strongly than measured, and neutral Au 53% more weakly, though measurements average over sites. A weaker check of sites, mostly against images of nitride alloys, passed with 9 of 10: in eight cases in GaN, AlN and diamond (four from one experiment) r²SCAN puts the solute on the observed side of the core, as its size alone would, and in GaN it picks the dislocation that gathers more Al, but not the one that gathers more Mg. Binding energies in other hosts, and the charge levels, are unchecked. In 15 repeats, a cell with 1.8 times the atoms changed r²SCAN's binding by 0.025 eV (3%) on average, and by up to 0.08 eV (20%) for a charged dopant in GaAs. In 5, a longer line changed it by 0.016 eV (1%) on average. In 29 random cases, two searches from different seeds, one twice as wide and neither with exchanges of atoms, gave main values within 0.05 eV in 25. For a vacancy and an interstitial in SiC they differed by 0.6 and 0.7 eV (19 and 66%). In 6 cases the energy at some charge differed by over 0.1 eV, so the other charges and the levels are less sure. On 67 bindings in 14 semiconductors, r²SCAN in VASP differed by 0.024 eV (2%) on average, and at most by 0.18 eV (43%), for Cu in InP. That leaves out five in which VASP ended in another spin state, and those in which it gave no value. In 58 tests of r²SCAN, PBEsol and RPBE on small cells, these settings gave forces within 0.5% of those at 600 eV with the default cores.", "doubts": ["Some of these results are doubtful; see the notes after them."], "charge": {"at_the_core": 0, "in_the_perfect_crystal": -2}, "binding_energy_eV": {"r²SCAN": 0.69, "HSE06": 1.16, "dielectric-dependent r²SCAN hybrid": 0.93}, "agreement": "All find attraction. They span 0.47 eV, or 51% of their mean size.", "by_charge": {"+2": {"r²SCAN at the core": "1 Te at 1.78 Å from the defect's middle, 0.0 μB, but not stable while the clean core is neutral, so the core itself may hold these carriers", "r²SCAN in the perfect crystal": "1 Te + 3 Cd at 3.54–3.57 Å from the defect's middle, 0.0 μB"}, "+1": {"r²SCAN at the core": "1 Te at 1.23 Å from the defect's middle, 1.0 μB, but not stable while the clean core is neutral, so the core itself may hold these carriers", "r²SCAN in the perfect crystal": "not calculated"}, "0": {"r²SCAN at the core": "1 Te + 1 Cd at 1.75–3.11 Å from the defect's middle, 0.0 μB", "r²SCAN in the perfect crystal": "4 Te at 2.18–2.62 Å from the defect's middle, 0.0 μB", "binding_eV": {"r²SCAN": 1.42, "HSE06": 1.59}}, "−1": {"r²SCAN at the core": "3 Te + 1 Cd at 2.71–2.95 Å from the defect's middle, 1.0 μB", "r²SCAN in the perfect crystal": "4 Te at 2.54–2.59 Å from the defect's middle, 1.0 μB", "binding_eV": {"r²SCAN": 0.76, "HSE06": 1.11}}, "−2": {"r²SCAN at the core": "4 Te at 2.68–3.05 Å from the defect's middle, 0.0 μB", "r²SCAN in the perfect crystal": "4 Te at 2.55 Å from the defect's middle, 0.0 μB", "binding_eV": {"r²SCAN": 0.43, "HSE06": 0.5}}}, "charge_levels": {"about": "Transitions between the charges that count, in eV above the perfect crystal's valence edge, so with no shallow, hydrogen-like ones. HSE06 has only the charges that r²SCAN makes stable, or nearly so, in or near its gap, at the core or in the crystal. The core's are given only within the window in which the clean core stays neutral, as judged by the clean array's bands and by opening a bond to trap two carriers. Here it's narrowed by a deeper trap, which separate runs found by relaxing a guest's charged form without the guest.", "r²SCAN": {"crystal's_gap": 1.17, "in_the_perfect_crystal": {"+2/0": 0.05, "0/−1": 0.14, "−1/−2": 0.3}, "window": [0.12, 1.07], "at_the_core": {"0/−2": 0.72}, "binding_eV_with_the_Fermi_level_at_the_window's_ends": [1.42, 0.43]}, "HSE06": {"crystal's_gap": 1.52, "in_the_perfect_crystal": {"+2/0": 0.34, "0/−2": 0.54}, "window": [0.25, 1.41], "at_the_core": {"0/−2": 1.09}, "binding_eV_with_the_Fermi_level_at_the_window's_ends": [1.43, 0.5]}}, "by_place": {"about": "r²SCAN's binding at each unlike place that it relaxed, with the charge −2 there and in the perfect crystal.", "columns": ["x from the core's middle (Å)", "y", "the clean site's volume (% over the crystal's)", "nearest atoms", "binding (eV)"], "rows": [[1.4, -0.9, -0.9, "4 Te at 2.68–3.05 Å from the defect's middle", 0.43], [-2.6, -0.8, -0.9, "3 Te at 2.34–2.89 Å from the defect's middle", 0.39], [-2.1, -0.8, -0.9, "3 Te at 1.59–3.10 Å from the defect's middle", 0.39], [-2.6, -0.8, -0.9, "3 Te at 2.10–2.95 Å from the defect's middle", 0.38], [-1.8, -0.8, -0.9, "2 Te at 1.43–2.84 Å from the defect's middle", 0.37], [-0.2, 2.8, -0.3, "3 Te at 2.34–2.84 Å from the defect's middle", 0.35], [0.0, 2.3, -0.3, "3 Te at 1.71–3.04 Å from the defect's middle", 0.34], [12.2, -8.5, -0.1, "4 Te at 2.51–2.56 Å from the defect's middle", 0.02, "between the dislocations"]]}, "structures_in_r²SCAN": {"about": "Of the main states. Atoms are given in Å from the middle of the defect, with z along the line, and at the core y normal to {111}. The crystal's nearest neighbours are 2.84 Å apart.", "clean_core": {"period_ang": 4.64, "in_9.27_ang_of_line": {"rings_of_3_4_5_or_7_atoms": {}, "atoms_without_their_four_usual_neighbours": {}}, "shortest_and_longest_bonds_ang": {"Cd–Te": [2.8, 3.01]}, "least_and_greatest_bond_angle_deg": [89, 134]}, "at_the_core": {"ang_from_the_core's_middle": 2.2, "nearest_atoms": "1 Te + 1 Cd at 1.75–3.11 Å from the defect's middle", "moment_added_to_the_cell_muB": 0.0, "atoms": ["Te 0.31 -0.36 1.68", "Cd 0.33 -3.06 0.45", "Cd 2.98 0.55 1.21", "Te -1.29 3.13 0.14", "Te -3.61 -0.14 1.38", "Te 4.13 -0.36 -1.27", "Cd -1.64 0.98 -3.92", "Cd 1.22 4.30 -0.32", "Te 0.61 -0.66 4.46", "Te -2.30 -3.97 -0.38", "Cd 2.80 0.59 -3.62", "Te 1.57 -3.95 -2.02", "Te 2.77 3.35 1.87", "Te 0.50 -0.31 -4.98", "Te 2.71 3.33 -2.72", "Cd -3.81 -2.91 1.77"]}, "in_the_perfect_crystal": {"nearest_atoms": "4 Te at 2.55 Å from the defect's middle", "ang_off_its_site": 0.0, "host_atoms_that_moved_over_0.3_bonds": 0, "moment_added_to_the_cell_muB": 0.0, "charge_correction_eV": 0.24, "atoms": ["Te 1.20 -0.84 -2.08", "Te 1.20 -0.85 2.08", "Te 0.00 2.55 0.00", "Te -2.41 -0.85 0.01", "Cd 1.34 -3.60 -2.32", "Cd -2.68 -3.61 0.00", "Cd 2.51 3.73 0.00", "Cd -3.93 -0.06 -2.17", "Cd 3.84 -0.06 2.32", "Cd -1.25 3.73 2.18", "Cd -1.26 3.73 -2.18", "Cd 1.34 -3.61 2.33", "Cd 3.85 -0.06 -2.33", "Cd 0.09 -0.06 -4.50", "Cd -3.94 -0.06 2.18", "Cd 0.09 -0.06 4.50"]}}, "notes_on_the_results": {"doubts": ["Atoms over two bonds from the defect moved by up to 1.0 Å, so the core has shifted or been rebuilt, and the value holds for one defect in each 19 Å of line."]}, "run_times": ["r²SCAN relaxation of the host alone in the dipole's cell, with a search for lower electronic states, in our DFT code (576 atoms): 68 s on one H100.", "a search of a defect's sites and shapes, with the learned potential PET-MAD, 2 runs (576 atoms): 160 to 225 s each on 16 vCPUs (AMD EPYC).", "r²SCAN relaxation of the defect in the dipole's cell, with a search for lower electronic states, in our DFT code, 36 runs (575 atoms): 68 to 576 s each on one H100.", "relaxations with a learned potential, and not DFT, 16 runs (575 atoms): 2 to 20 s each on one shared H100.", "HSE06 single point of the defect in the dipole's cell, with a search for lower electronic states, in our DFT code, 4 runs (575 atoms): 158 to 185 s each on one H100.", "HSE06 single point of the host alone in the dipole's cell, with a search for lower electronic states, in our DFT code (576 atoms): 155 s on one H100.", "r²SCAN relaxation of carriers that the clean core traps, in the dipole's cell, with a search for lower electronic states, in our DFT code (576 atoms): 76 s on one H100.", "r²SCAN relaxation of carriers that the clean core traps, in the dipole's cell, with a search for lower electronic states, in our DFT code (576 atoms): 81 s on one H200.", "dielectric-dependent r²SCAN hybrid single point of the defect in the dipole's cell, with a search for lower electronic states, in our DFT code (575 atoms): 242 s on one H100.", "dielectric-dependent r²SCAN hybrid single point of the host alone in the dipole's cell, with a search for lower electronic states, in our DFT code (576 atoms): 225 s on one H100.", "r²SCAN relaxation of the host alone in the perfect supercell, with a search for lower electronic states, in our DFT code (576 atoms): 61 s on one H100.", "r²SCAN relaxation of the defect in the perfect supercell, with a search for lower electronic states, in our DFT code, 13 runs (575 atoms): 65 to 539 s each on one H100.", "HSE06 single point of the defect in the perfect supercell, with a search for lower electronic states, in our DFT code, 4 runs (575 atoms): 174 to 282 s each on one H100.", "HSE06 single point of the host alone in the perfect supercell, with a search for lower electronic states, in our DFT code (576 atoms): 135 s on one H200.", "dielectric-dependent r²SCAN hybrid single point of the defect in the perfect supercell, with a search for lower electronic states, in our DFT code (575 atoms): 250 s on one H100.", "dielectric-dependent r²SCAN hybrid single point of the host alone in the perfect supercell, with a search for lower electronic states, in our DFT code (576 atoms): 201 s on one H200."]}